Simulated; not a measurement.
{"formula": "Cs4RbKSb2", "space_group": "P-6m2", "property": "spin–orbit splittings at the band edges", "method": {"name": "r²SCAN with spin–orbit coupling", "program": "dft", "known_error": "In our tests on 11 semiconductors with no atom heavier than tellurium, r²SCAN's split-off energies were typically 5% under the measured ones (in Carrier and Wei, arXiv:cond-mat/0403409), while its gaps are usually too narrow, and its spin splittings have had only one test against measurement (Sakano et al., arXiv:1205.3005)."}, "notes": ["The bands, and so the gap, were made self-consistent with spin–orbit coupling, with no atom moved.", "Coordinates of k are in the reciprocal axes of the conventional cell."], "caution": "The crystal's structure or ground state is in some doubt; see the notes after the results.", "values": {"r²SCAN_gap_without_the_coupling_eV": 0.52, "r²SCAN_gap_with_the_coupling_eV": 0.49, "valence_top_at": "near k = (0.48, 0.02, 0)", "conduction_bottom_at": "Γ", "valence_spin_splitting_meV": 5, "valence_spin_splitting_coefficient_α_eV_Å": 0.12, "conduction_spin_splitting_meV": 0, "conduction_spin_splitting_coefficient_α_eV_Å": "under 0.05"}, "structure": {"cell": {"a": 6.277, "c": 11.813}, "sites": [["Cs", "2g", 0, 0, 0.3343], ["Cs", "2h", "1/3", "2/3", 0.1653], ["Rb", "1e", "2/3", "1/3", 0], ["K", "1f", "2/3", "1/3", 0.5], ["Sb", "1a", 0, 0, 0], ["Sb", "1d", "1/3", "2/3", 0.5]], "relaxed_in": "r²SCAN+rVV10", "starting_structure": "a calculated one from the Open Quantum Materials Database"}, "ground_state": {"method": "r²SCAN+rVV10", "program": "dft", "energy_above_hull_meV_per_atom": 17, "magnetic_order": "none"}, "notes_on_the_results": {"notes": ["Without the coupling, neither edge is a threefold level that lies clear of the other bands, so no split-off energy is given.", "Spins at the valence edge: the band's two branches lie 4.8 meV apart. The edge lies 0.024 Å⁻¹ from M, where time reversal makes them meet, and under 1 meV higher than the band there. Near M they part by 2αk, with a linear coefficient α of 0.12 eV Å along [0 1 0] and next to nothing across it. The spins keep mostly to one axis, along [0 0 1]. Their component along it makes up 99% of their squared length, with each direction of k weighted by its splitting squared. Rashba's pattern makes up 39% of the spins' squared length, with the same weights.", "Spins at the conduction edge: the band's two branches lie within 1 meV of each other. Near Γ they have no splitting that is linear in k, or one with a coefficient under 0.05 eV Å.", "The remaining notes are on the crystal's structure and ground state.", "In r²SCAN+rVV10, a gap as narrow as this crystal's is often half the real one, or less."]}, "run_times": {"this_property": ["r²SCAN single point, 2 runs (8 atoms): 14 s (32 k-points) and 22 s (144 k-points) on 4 vCPUs (Intel Xeon).", "r²SCAN single point with band energies, 2 runs (8 atoms, 75 k-points): 23 s (bands at 18 k-points) and 43 s (bands at 56 k-points) on 4 vCPUs (Intel Xeon).", "r²SCAN+SOC single point with band energies (8 atoms, 75 k-points, with a search for the band edges over many further k-points): 65 s on 16 vCPUs (Intel Xeon).", "Together these used 24 vCPU-minutes."]}}